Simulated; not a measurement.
{"formula": "Cs3SrCd2Br9", "space_group": "P-3m1", "property": "relaxed structure and formation energy", "method": {"name": "r²SCAN+rVV10", "program": "dft"}, "notes": ["A learned potential took the relaxation's first steps, and DFT finished it. No distortion of lower symmetry was looked for, except any that an order of spins or orbitals brings, so the crystal may be unstable against one.", "The hull is built from a list of measured and predicted phases of these elements, in the same method. Most of those were relaxed by a learned potential and then loosely by DFT, which in a few left the potential's cell as it was.", "A label such as Cs1 counts that element's sites, in the structure's order.", "The formation energy is relative to bcc Cs, fcc Sr (ferromagnetic in r²SCAN+rVV10, unlike the real metal; the moments lower that metal by about 8 meV per Sr atom), hcp Cd and solid Br₂.", "Our list of phases has no other structure of this formula, so none was compared.", "The gap of a halide in r²SCAN+rVV10 is typically 25 to 35% too narrow, by our tests."], "values": {"formation_energy_eV_per_atom": -1.739, "energy_above_hull_meV_per_atom": 26, "cohesive_energy_eV_per_atom": 3.09, "band_gap_eV": 2.76, "gap_is_direct": false, "least_direct_gap_eV": 2.83, "density_g_per_cm3": 4.45, "volume_Å3_per_atom": 35.59, "magnetic_order": "none", "dimensions_of_bonding": 3, "is_polar": false, "nearest_neighbours_Å": {"Cd–Br": 2.73, "Sr–Br": 2.94, "Cs–Br": 3.93}, "neighbours": {"Cs1": "12 Br (6 at 3.95 and 6 at 3.97 Å) [CsBr₁₂ cuboctahedron]", "Cs2": "12 Br (3 at 3.93, 6 at 3.97 and 3 at 4.08 Å) [CsBr₁₂ cuboctahedron]", "Sr": "6 Br at 2.94 Å [SrBr₆ octahedron]", "Cd": "6 Br (3 at 2.73 and 3 at 2.76 Å) [CdBr₆ octahedron]", "Br1": "2 Cd at 2.76 Å (180° apart) and 4 Cs (2 at 3.93 and 2 at 3.97 Å)", "Br2": "1 Cd at 2.73 Å, 1 Sr at 2.94 Å and 4 Cs (1 at 3.95, 2 at 3.97 and 1 at 4.08 Å)"}, "lowest_mixture_of_other_formulas": [{"formula": "CsCdBr3", "space_group": "P6_3/mmc", "share_of_atoms": 0.667, "formation_energy_eV_per_atom": -1.498, "structure_is_from": "the Materials Project"}, {"formula": "CsSr2Br5", "space_group": "P2_1/c", "share_of_atoms": 0.267, "formation_energy_eV_per_atom": -2.363, "structure_is_by_analogy": true}, {"formula": "CsBr", "space_group": "Pm-3m", "share_of_atoms": 0.067, "formation_energy_eV_per_atom": -2.06, "structure_is_from": "the Materials Project"}], "energy_above_that_mixture_meV_per_atom": 26}, "structure": {"cell": {"a": 7.942, "c": 9.773}, "sites": [["Cs", "1a", 0, 0, 0], ["Cs", "2d", "1/3", "2/3", 0.3261], ["Sr", "1b", 0, 0, 0.5], ["Cd", "2d", "1/3", "2/3", 0.8423], ["Br", "3e", 0.5, 0, 0], ["Br", "6i", 0.1728, 0.8272, 0.6776]], "relaxed_in": "r²SCAN+rVV10", "before_relaxation": {"source": "a calculated one from the Alexandria database", "space_group": "P-3m1", "cell": {"a": 8.107, "c": 9.993}, "sites": [["Cs", "1a", 0, 0, 0], ["Cs", "2d", "1/3", "2/3", 0.3224], ["Sr", "1b", 0, 0, 0.5], ["Cd", "2d", "1/3", "2/3", 0.8404], ["Br", "3e", 0.5, 0, 0], ["Br", "6i", 0.1724, 0.8276, 0.6775]]}}, "notes_on_the_results": {"notes": ["Through its 6 Br, Sr shares corners with 6 Cd. Through its 6 Br, Cd shares corners with 3 Sr and 3 Cd (Cd–Br–Cd 180°). That count leaves out Cs.", "No moments survive from a start with parallel spins.", "The band gap is indirect, from A to Γ. The least direct gap lies at Γ."], "on_the_method": {"known_error": "On compounds with a large volume per atom in our tests, it missed measured formation enthalpies by 0.06 eV per atom and volumes by 1.7% on average. Its competing phases and elements may have used any of our builds. Put on one zero, their energies agreed within 0.13 meV per atom in nine of ten, but about one magnetic run in fifty ended in another state."}}, "run_times": {"relaxation_and_ground_state": ["The learned potential PET-MAD, first guess at the structure, which DFT may not use (15 atoms): 9 s on 4 vCPUs (AMD EPYC).", "r²SCAN+rVV10 single point (15 atoms, 18 k-points, spin-polarised): 18 s on 4 vCPUs (Intel Xeon).", "r²SCAN+rVV10 relaxation (15 atoms, 18 k-points, 6 steps): 19 s on 4 vCPUs (AMD EPYC).", "r²SCAN+rVV10 relaxation (15 atoms, 100 k-points, 2 steps): 12 s on 16 vCPUs (Intel Xeon).", "r²SCAN+rVV10 single point with band energies, 2 runs (15 atoms, 18 k-points): 14 s (bands at 30 k-points) and 17 s (bands at 44 k-points) on 16 vCPUs (Intel Xeon).", "Together these used 15 vCPU-minutes."]}}